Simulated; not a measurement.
{"formula": "RuSi4P4", "space_group": "P1", "property": "second-order optical susceptibility", "method": {"name": "r²SCAN perturbation theory to third order, for the electrons at low frequency with the ions held", "program": "The DFT code, with our own scripts for the figures over directions", "known_error": "In our tests on 17 crystals with gaps over 1.5 eV in r²SCAN, a main entry was typically 15% from the one measured with infrared light and at worst 3 times it, in NaNO₂, and small entries were far rougher."}, "notes": ["The response has local fields but no excitons, and keeps r²SCAN's own gap, which is about 1.7 eV on its k-mesh, though a mesh can miss the band edges.", "d is half of χ⁽²⁾, in Voigt's notation with x along a and y in the plane of a and b. Symmetry, and Kleinman's at low frequency, gives the entries that aren't listed, and all change sign in the inverted crystal.", "A powder's d is Kurtz and Perry's root mean square over orientations, which ignores phase matching. The largest d is a size, without its sign.", "The remaining notes are on the crystal's structure and ground state.", "The gap in r²SCAN is typically 20 to 30% too narrow, by our tests."], "values": {"powder_d_pm_per_V": 16.5, "largest_d_with_pump_and_harmonic_polarised_alike_pm_per_V": 30.8, "light_polarised_for_that_d": "at θ = 64° from z and φ = 66° from x", "d_pm_per_V": {"d22": -20.3, "d11": -17.2, "d32": -9.24, "d33": -8.04, "d14": -7.49, "d13": 5.14, "d31": -4.18, "d23": -3.41, "d12": -2.61, "d16": -2.38}, "refractive_indices_for_light_polarised": {"at θ = 45° from z and φ = −16° from x": 3.62, "at θ = 89° from z and φ = 76° from x": 3.664, "at θ = 45° from z and φ = 167° from x": 3.721}, "miller_ratio_pm_per_V": 0.009}, "structure": {"cell": {"a": 4.952, "b": 5.652, "c": 6.181, "alpha": 85.5, "beta": 68.24, "gamma": 70.65}, "sites": [["Ru", "1a", 0, 0, 0], ["Si", "1a", 0.2375, 0.3455, 0.4333], ["Si", "1a", 0.3599, 0.5967, 0.8812], ["Si", "1a", 0.6713, 0.777, 0.2267], ["Si", "1a", 0.845, 0.974, 0.6902], ["P", "1a", 0.1609, 0.0181, 0.3199], ["P", "1a", 0.3425, 0.2297, 0.7592], ["P", "1a", 0.6209, 0.4132, 0.1237], ["P", "1a", 0.7677, 0.6447, 0.5643]], "relaxed_in": "r²SCAN", "starting_structure": "a calculated one from the Materials Project"}, "ground_state": {"method": "r²SCAN", "program": "dft", "energy_above_hull_meV_per_atom": 0, "magnetic_order": "none"}, "notes_on_the_results": {"notes": ["Miller's ratio is the powder's d over the cube of the mean linear susceptibility. The run bounds its own numerical error at 0.07 pm/V in an entry of d."]}, "run_times": {"this_property": ["r²SCAN DFPT Raman tensors and χ⁽²⁾ with their ground state (9 atoms, 80 k-points, 336-point k-mesh for the density and further k-points of its own for the field's response): 3.8 min on 16 vCPUs (AMD EPYC)."]}}